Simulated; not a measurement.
{"property": "adsorption energy", "adsorbate": "SiH3(NMe2)", "adsorbate_name": "(dimethylamino)silane", "adsorbate_formula": "C2H9NSi", "surface": "bare hexagonal La₂O₃(0001)", "series": ["Adsorption of the dimethylaminosilanes on bare hexagonal La₂O₃(0001), changing the number of amino groups", "Adsorption of the monoaminosilanes on bare hexagonal La₂O₃(0001), changing the amino group", "Adsorption of SiH3(NMe2) on bare oxides, changing the oxide", "Adsorption of SiH3(NMe2) on hexagonal La₂O₃(0001), changing how the surface is ended"], "definition": "The energy of the slab with one adsorbate, less those of the relaxed clean slab and the free adsorbate, so that a negative one means binding. It has no zero-point, thermal or spin–orbit term.", "method": "Plane-wave PAW DFT, with a dipole correction and Gaussian smearing of 0.01 eV, extrapolated to none. r²SCAN+rVV10 relaxed the slabs at a cutoff of 570 eV with the Γ point. rev-vdW-DF2, RPBE-D3, HSE06-D3 and ωB97M-V are self-consistent single points on those structures, at 510 eV (570 for ωB97M-V). D3 is the dftd3 library's, with zero damping for RPBE and Becke–Johnson damping for HSE06. The free adsorbate is in a box, at Γ, relaxed from a conformer that the learned potential OrbMol chose. The DFT code's cutoffs are the middle of a smooth edge, and its single points have its search for lower electronic states. The slab's runs have no spin, and that with the adsorbate was tested for a magnetic state.", "slab": "The slab was cut from the bulk crystal, with 2 layers of five planes, of which the lowest is held. Its back is bare and relaxed. Its cell has 54 O and 36 La, and one adsorbate on one side, which is 0.83 per nm².", "search": "The learned potential PET-MAD with D3 and another learned potential proposed poses from 240 starts and 48 further moves. DFT took a few steps in 10 trials, and went on to relax 4. The search was for the whole molecule, and didn't look for its reactions, whose products may lie much lower. Starts were put in contact, so a barrier may lie between the gas and a structure here.", "known_errors": "Against 25 measured energies of small molecules on bare MgO, TiO₂ and ZnO, r²SCAN+rVV10 passed our check. It missed them by 0.12 eV on average (20% of their mean), always binding too strongly, and changes between like cases by 0.08 eV (23%). The other methods' errors in the energies were 9% in rev-vdW-DF2, 17% in RPBE-D3, 24% in HSE06-D3 and 19% in ωB97M-V. None of those adsorbates had Si, so this case counts as unchecked. In 76 adsorptions of molecules on silicon and, less often, its oxide and nitride, mostly weak ones, the mean differences from our values corrected to CCSD(T) were 8% (0.05 eV) for r²SCAN+rVV10, 10% for rev-vdW-DF2, 12% for ωB97M-V, 15% for RPBE-D3 and 17% for HSE06-D3. In 70 random cases, two searches that were at least as thorough as this one differed by over 0.05 eV in five (by up to 1.2 eV, or about 50%), and in a sixth only one of them found a minimum with the molecule whole. So a lower structure is missed in a few per cent or more. In 25 cases, 1.3 to 2 times the area moved the energy by 0.02 eV on average (1%), and 0.19 at most. In 27 cases on nine crystalline faces, a slab half as thick again moved it by 0.01 eV on average (1%) and 0.08 at most, but on rutile TiO₂(110) the thickness moved it by up to 0.3 eV (12%).", "adsorption_energy_eV": {"r²SCAN+rVV10": -1.28, "rev-vdW-DF2": -0.97, "RPBE-D3": -0.84, "HSE06-D3": -1.59, "ωB97M-V": -1.26}, "agreement": "The 5 functionals agree on the sign. They span 0.75 eV, or 59% of r²SCAN+rVV10's value.", "log10_of_the_desorption_rate_per_s": {"about": "Only an estimate, which takes the binding energy for the barrier. Its prefactor of 1e16 per second is assumed, and could be off by two or three powers of ten. Each 0.1 eV of error in the energy is about another, and r²SCAN+rVV10 mostly binds too strongly, so the true rate is probably higher, and may lie outside the range. A reaction may come first.", "150 °C": {"r²SCAN+rVV10": 1, "range_over_the_functionals": [-3, 6]}, "300 °C": {"r²SCAN+rVV10": 5, "range_over_the_functionals": [2, 9]}}, "in_r²SCAN+rVV10": {"geometry": {"about": "A bond here is a distance within 0.4 Å of the sum of two covalent radii, or 0.3 Å with H.", "binding": "Its N is bonded to 1 La of the surface; its Si is bonded to 1 O of the surface; 1 of its H is bonded to 1 La of the surface.", "bonds_to_the_surface": {"adsorbate N (which had bonds to 2 C and 1 Si) to surface La (which had bonds to 6 O)": {"ang": [2.61], "bond_index_ICOBI": [0.39]}, "adsorbate Si (which had bonds to 3 H and 1 N) to surface O (which had bonds to 3 La)": {"ang": [1.7], "bond_index_ICOBI": [0.69]}, "adsorbate H (which had bonds to 1 Si) to surface La (which had bonds to 6 O)": {"ang": [2.35], "bond_index_ICOBI": [0.25]}}, "height_of_its_lowest_Si_over_the_outermost_O_ang": 1.88, "its_most_changed_bonds_free_and_adsorbed_ang": {"Si–N": [[1.717, 1.892]], "Si–H": [[1.483, 1.616], [1.496, 1.522], [1.483, 1.503]]}, "angles_free_and_adsorbed_deg": {"at its bonded N": [[112.9, 120.3, 120.3], [109.1, 111.9, 114.4]]}, "largest_move_in_the_slab_but_for_H_ang": {"O": 0.39}, "shortest_distance_to_its_periodic_images_ang": 6.77}, "parts_of_the_energy_eV": {"straining_the_slab": 0.7, "straining_the_adsorbate": 2.99, "joining_the_two_in_those_shapes": -4.97}, "rVV10's_term_within_the_whole_eV": -0.42, "bader_charges_e": {"net_on_the_adsorbate's_atoms": 0.08, "at_its_closest_bonds_before_and_after": {"adsorbate N (which had bonds to 2 C and 1 Si)": [-1.54, -1.39], "adsorbate Si (which had bonds to 3 H and 1 N)": [2.9, 2.98], "surface O (which had bonds to 3 La)": [-1.38, -1.56], "adsorbate H (which had bonds to 1 Si)": [-0.7, -0.71]}}, "dipole_of_the_free_adsorbate_debye": 1.03, "shift_of_the_vacuum_level_on_adsorption_eV": 0.42, "other_relaxed_structures": [{"binding": "Its Si is bonded to 1 O of the surface; its N is bonded to 1 La of the surface; 1 of its H is bonded to 1 La of the surface.", "closest_bonds": ["adsorbate Si (which had bonds to 3 H and 1 N) to surface O (which had bonds to 3 La), 1.69 Å", "adsorbate N (which had bonds to 2 C and 1 Si) to surface La (which had bonds to 6 O), 2.96 Å"], "energy_from_the_same_zero_eV": -1.18}], "structure": {"about": "In Å, from the slab's nearest atom, with z along the outward normal.", "cell_ang": [[11.786, 0.0, 0.0], [-5.893, 10.207, 0.0], [0.0, 0.0, 31.0]], "adsorbate": ["Si -0.06 -0.81 1.49", "H -1.67 -0.94 1.33", "H -0.26 -0.13 2.81", "H 0.01 -2.33 1.35", "C 2.31 0.55 2.00", "N 1.82 -0.77 1.61", "C 2.39 -1.77 2.50", "H 3.41 0.59 1.96", "H 1.99 0.82 3.02", "H 1.92 1.33 1.33", "H 3.49 -1.77 2.43", "H 2.13 -1.58 3.56", "H 2.03 -2.76 2.23"], "nearest_atoms_of_the_slab": ["O 0.00 0.00 0.00", "La -2.02 -1.21 -0.98", "La 2.07 -1.20 -0.95", "O 1.99 3.35 -0.38", "O 4.03 -0.03 -0.58", "O 2.04 -3.50 -0.49", "O -1.98 -3.50 -0.53", "O -3.94 -0.03 -0.51", "La 0.02 2.25 -1.00", "La 0.03 -4.57 -0.96", "La 3.98 2.27 -0.99", "O 1.85 1.06 -2.44", "O 0.03 -2.21 -2.43"]}}, "orbital_levels_from_the_vacuum_eV": {"about": "A thin slab's edges differ from a thick crystal's, and may be those of either face. An empty level within 1.2 eV of the vacuum is left out.", "r²SCAN+rVV10": {"clean_slab_over_the_whole_zone": {"highest_filled": -5.74, "lowest_empty": -1.34}, "free_adsorbate": {"highest_filled": -5.36}, "clean_slab_on_the_mesh": {"highest_filled": -5.81, "lowest_empty": -1.34}, "with_the_adsorbate_on_the_mesh": {"highest_filled": -5.37, "lowest_empty": -1.77, "shares_of_those_on_the_adsorbate": [0.88, 0.01]}}, "HSE06": {"clean_slab_over_the_whole_zone": {"highest_filled": -6.36}, "free_adsorbate": {"highest_filled": -6.06}, "clean_slab_on_the_mesh": {"highest_filled": -6.44}, "with_the_adsorbate_on_the_mesh": {"highest_filled": -5.92, "lowest_empty": -1.46, "shares_of_those_on_the_adsorbate": [0.88, 0.02]}}}, "runs_below": "They are those on the slab with its adsorbate, and any that ran out of memory. The references' had like inputs, and are left out with their warnings. The first steps were stopped after six on purpose, which the DFT code can call a failure.", "run_times": ["relaxations with a learned potential, and not DFT (103 atoms): 36 s on one shared H100.", "search for poses with the learned potential PET-MAD-S 1.6.0 and D3 (103 atoms): 779 s on 16 vCPUs (Intel Xeon).", "r²SCAN+rVV10 first steps from several poses in the DFT code, 3 runs (103 atoms): 318 to 634 s each on 8 vCPUs (AMD EPYC).", "r²SCAN+rVV10 relaxation, 3 runs (103 atoms): 35 to 185 s each on 8 vCPUs (AMD EPYC).", "r²SCAN+rVV10 single point, 2 runs (103 atoms): 150 to 216 s each on 8 vCPUs (AMD EPYC).", "rev-vdW-DF2 and RPBE single points (103 atoms): 89 s on 8 vCPUs (AMD EPYC).", "HSE06 single point (103 atoms): 14 s on one H200.", "ωB97M-V single point (103 atoms): 25 s on one H200."]}